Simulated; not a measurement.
{"formula": "K2NaFeCl6", "space_group": "Fm-3m", "property": "magnetic ground state among collinear orders", "method": {"name": "r²SCAN+U+rVV10 (U = 2.5 eV on Fe)", "program": "dft", "known_error": "On oxides and halides with a U in our tests, it told rightly whether a magnet has a net moment or is an antiferromagnet in 158 of 184, missed measured ordered moments by 0.3 μB on average, and gave an order to 10 of 11 that really have none. Its competing phases and elements may have used any of our builds. Put on one zero, their energies agreed within 0.13 meV per atom in nine of ten, but about one magnetic run in fifty ended in another state."}, "notes": ["The moments are spins alone, and a site's is that within a sphere whose radius is about 0.4 of its atom's shortest bond.", "In our tests on five chlorides and bromides, the gap in r²SCAN with a U was up to 1.5 eV too narrow."], "caution": "Some of these results are doubtful; see the notes after them.", "values": {"magnetic_order": "antiferromagnetic", "kind_of_order_is_decided_in_this_method": true, "net_moment_μB_per_formula_unit": 0.0, "site_moments_μB": {"Fe": [4.07, -4.07], "Cl": [0.09, -0.09]}, "list_of_orders": [{"order": "the ground state's order (spins opposed in 2/3 of the Fe–Fe pairs at 7.10 Å)", "energy_meV_per_magnetic_atom": -7.0}, {"order": "spins opposed in half of the Fe–Fe pairs at 7.10 Å", "energy_meV_per_magnetic_atom": -5.5}, {"order": "parallel spins", "energy_meV_per_magnetic_atom": 0}, {"order": "no moments", "energy_meV_per_magnetic_atom": 3067}]}, "structure": {"cell": {"a": 10.039}, "sites": [["K", "8c", 0.25, 0.25, 0.25], ["Na", "4a", 0, 0, 0], ["Fe", "4b", 0.5, 0.5, 0.5], ["Cl", "24e", 0.2633, 0, 0]], "relaxed_in": "r²SCAN+U+rVV10 (U = 2.5 eV on Fe)", "starting_structure": "a calculated one from the Open Quantum Materials Database"}, "ground_state": {"method": "r²SCAN+U+rVV10", "program": "dft", "energy_above_hull_meV_per_atom": 7}, "notes_on_the_results": {"notes": ["By their coarse meshes of k-points, the list's energies can be several meV off.", "Spins are opposed in 2/3 of the Fe–Fe pairs at 7.10 Å and in none at 10.04 Å. The spins form alternating (100) layers, 5.0 Å apart. With its spins parallel, the net moment is 5.00 μB per formula unit, which counts the spin outside the spheres too.", "This is the lowest state found from four collinear starts. The list's distances and energies, per Fe, are from rougher runs with fewer k-points, on the structure relaxed from parallel spins. With the full k-points, and relaxed only where that promised a gain, this state lies 7.0 meV per Fe below parallel spins. Relaxing this order promised next to no gain, so its structure is the one to which the parallel start relaxed. In the list, the state at +3067 is a metal."]}}